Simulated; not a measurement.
{"stack_from_the_bottom_up": "Cu(111) | PdSi(010)", "subject": "The electrical resistance and the adhesion of a clean, sharp join of two conductors, as at the floor of a via in a chip's wiring.", "series": ["Sharp joins with Cu(111) (what changes is the other conductor, and with it the match of the lattices)", "Sharp joins with PdSi(010) (what changes is the other conductor, and with it the match of the lattices)"], "method": {"structure": "Plane-wave PAW r²SCAN in our DFT code, at 0 K, with a smooth cutoff centred on 450 eV and no spin–orbit coupling. The slab has 232 atoms and 135 Å², with vacuum beyond it and a dipole correction. Its crystals share one plane lattice, at which each bulk was relaxed along the normal. Each lead's outer planes keep that bulk's spacing, and the upper ones move as one block. The rest was relaxed with 8 k-points in the plane and 0.2 eV of Gaussian smearing, without spin.", "search": "The learned potentials PET-MAD-XS and PET-MAD proposed forms, in 360 relaxations and short anneals. Those varied each crystal's translation and twin, and the number of each lead's atoms at its face (by whole formula units), which come from or go to its bulk. 2 of 2 independent searches ended within 0.01 J/m² of PET-MAD's lowest. r²SCAN relaxed 6 forms, and the lowest that kept both leads' crystals whole is given, whose start PET-MAD had put 0.02 J/m² over its own. The faces, their terminations and orientation, and the repeat were chosen, and not searched. The interfaces were kept sharp, so mixing and reaction weren't tried.", "resistance": "Landauer transmission at zero bias between two semi-infinite perfect crystals, from plane-wave PAW DFT in our DFT code, in r²SCAN, PBEsol and LAK (the meta-GGA of Lebeda, Aschebrock and Kümmel), all on one structure. The junction's potential comes from a slab of 448 atoms, with about 15 Å or more of each crystal, k-points that span 38 Å or more, a Gaussian smearing of 0.1 eV and no search for lower electronic states. Each crystal's potential comes from a bulk run of its own. The plane waves fade out smoothly around 450 eV in r²SCAN, 360 eV in PBEsol and 570 eV in LAK. The conductance per area, G, is averaged over the electrons' energies at 300 K, with the atoms at rest, and is summed over 42 inequivalent k-points in r²SCAN, on a fixed mesh of 10×8. With G₁ and G₂ the perfect crystals' ballistic conductances, the specific resistance is 1/G − (1/G₁ + 1/G₂)/2, a formula that takes the arriving electrons' directions to be randomised. 1 fΩ m² is 10⁻¹⁵ Ω m².", "adhesion": "The work of adhesion parts two materials. A bare lead is left with a perfect, pure face, for which any atoms come from or go to its bulk. Each half keeps the stack's plane lattice, and was shaken and relaxed by r²SCAN, with no search for reconstructions. The energies are single points with 16 k-points and 0.15 eV of smearing, extrapolated to none, each with a search for lower electronic states, which tries other magnetic orders in r²SCAN only. PBEsol and RPBE use r²SCAN's structures, scaled evenly to their own mean volume of the two leads."}, "checks_and_errors": {"resistance": "This method missed its lab check. On sharp joins of 27 pairs of elemental metals, the main method differed from the resistances measured in cold, mostly sputtered multilayers by a factor of 1.8 on average, with 16 too high, and several off by over threefold. A magnet counted by a quarter of the sum of its two spins' resistances. Without the 4 pairs that mix most in those samples the mean factor was 1.6. Where two pairs' measurements differ by over 75%, it ordered them rightly 83% of the time. Through a layer of h-BN it was many orders of magnitude under the one measurement, whose transferred sheet may not have been in clean contact. We found no usable measurement for a conducting liner, a residue or a compound's join. As a second code, SIESTA with TBtrans repeated 88 of our smaller junctions in PBEsol, on the same structures and by the same formula. Of those, 53 had a liner or residue, and 81 were drawn at random. It gave no result on 2 more. It hadn't finished 2 more. Our DFT code's whole resistance differed from SIESTA's by a median 1.9%, and by at most 17%.", "adhesion": "Works of adhesion missed our lab check, on 12 similar pairs, nearly all with Cu. Clean cells at 0 K differed from the measurements, most of which were made hot, by 99% of their size on average (10 too high).", "our_tests_of_these_stacks": "In 12 stacks, longer leads with refined k-points moved the resistance by under 4%, but by 9% through graphene. In eight, denser k-points moved the work by under 1%. Relaxing 4 Å more of each lead moved the work by up to 3%, and the resistance by up to 4% in six joins and by 5, 9 and 21% through three crystalline films. In 12 joins drawn at random, a search of twice the effort from another seed found a form over 0.01 J/m² lower once, by 0.02 J/m². Another orientation can change both values far more. ", "limits": "A real join is often rough, mixed or contaminated. A small repeat has no widely spaced misfit dislocations, and fixes the crystals' orientation and strain."}, "layers_in_r²SCAN": {"lower Cu": {"crystal": "fcc", "surface_cells": 24, "principal_strains_in_the_plane_percent": [1.4, 0.1], "strain_along_the_normal_percent": -0.5}, "upper PdSi": {"crystal": "MnP type", "axes_of_its_indices_A": [5.6, 3.4, 6.1], "surface_cells": 4, "principal_strains_in_the_plane_percent": [-0.1, -1.3], "strain_along_the_normal_percent": 1.1, "least_angle_between_its_closest_rows_and_those_of_the_crystal_below_deg": 5}, "atoms_added_to_the_lower_and_the_upper_lead's_perfect_face": [0, 0]}, "resistance": {"by_method": {"r²SCAN": {"specific_resistance_fOhm_m2": 1.02, "conductance_per_fOhm_m2": 0.4004, "perfect_crystal's_ballistic_conductance_per_fOhm_m2": {"lower Cu": 1.11, "upper PdSi": 0.486}, "percent_of_channels_reflected": {"lower Cu": 64.0, "upper PdSi": 17.6}, "percent_that_must_reflect_for_want_of_a_channel_at_the_same_wavevector_of_this_cell": {"lower Cu": 57.0, "upper PdSi": 0.0}, "change_in_the_resistance_on_every_other_k_point_percent": -1.5}, "PBEsol": {"specific_resistance_fOhm_m2": 0.989, "conductance_per_fOhm_m2": 0.4068, "perfect_crystal's_ballistic_conductance_per_fOhm_m2": {"lower Cu": 1.11, "upper PdSi": 0.491}, "percent_of_channels_reflected": {"lower Cu": 63.4, "upper PdSi": 17.1}, "percent_that_must_reflect_for_want_of_a_channel_at_the_same_wavevector_of_this_cell": {"lower Cu": 56.0, "upper PdSi": 0.0}, "change_in_the_resistance_on_every_other_k_point_percent": -1.7}, "LAK": {"specific_resistance_fOhm_m2": 1.04, "conductance_per_fOhm_m2": 0.3973, "perfect_crystal's_ballistic_conductance_per_fOhm_m2": {"lower Cu": 1.11, "upper PdSi": 0.486}, "percent_of_channels_reflected": {"lower Cu": 64.3, "upper PdSi": 18.3}, "percent_that_must_reflect_for_want_of_a_channel_at_the_same_wavevector_of_this_cell": {"lower Cu": 56.0, "upper PdSi": 0.0}, "change_in_the_resistance_on_every_other_k_point_percent": -1.2}}, "range_across_methods_as_percent_of_their_mean": 4.9, "what_it_adds_to_a_via_of_10_by_10_nm_in_r²SCAN_ohm": 10.2, "specific_resistance_if_the_join_scattered_every_electron_at_random_from_r²SCAN's_leads_fOhm_m2": 1.48}, "adhesion": {"lower Cu | upper PdSi": {"work_of_adhesion_J_m2": {"r²SCAN": 2.44, "PBEsol": 2.6, "RPBE": 1.73}, "work_functions_of_the_parted_faces_in_r²SCAN_eV": {"lower half": 4.81, "upper half": 4.74}}}, "other_low_forms": [{"r²SCAN_energy_over_the_given_form_J_m2": 0.032, "atoms_added_to_the_lower_and_the_upper_lead's_perfect_face": [0, 2], "r²SCAN_specific_resistance_fOhm_m2": 1.11}], "bonds_and_charges_in_r²SCAN": {"lower Cu | upper PdSi": {"spacing_of_the_two_first_layers_A": 2.11, "their_ranges_of_heights_A": [0.46, 0.35], "pairs_of_the_two_materials": {"Cu-Si": {"shortest_A": 2.25, "within_2.92_A": {"per_nm2": 17.1, "mean_A": 2.48}}, "Cu-Pd": {"shortest_A": 2.47, "within_3.25_A": {"per_nm2": 20.0, "mean_A": 2.81}}}, "atoms_at_the_interface": {"lower Cu": {"Cu": {"atoms": 24, "mean_bader_charge_e": 0.0}}, "upper PdSi": {"Si": {"atoms": 8, "mean_bader_charge_e": 0.47}, "Pd": {"atoms": 8, "mean_bader_charge_e": -0.64}}}}, "the leads' deeper relaxed planes": {"lower Cu": {"Cu": {"atoms": 48, "mean_bader_charge_e": 0.0}}, "upper PdSi": {"Si": {"atoms": 24, "mean_bader_charge_e": 0.69}, "Pd": {"atoms": 24, "mean_bader_charge_e": -0.64}}}, "net_bader_charge_e_per_nm2": {"lower Cu": 0.0, "upper PdSi": 0.0}}, "structure": {"about": "The relaxed slab. Its first 48 atoms and its next 48 are perfect crystal, which the lower and the upper lead continue.", "cell_A": [[11.0936, 0.0, 0.0], [-5.4018, 12.1586, 0.0], [0.0, 0.0, 34.0]], "atoms_A": [["Cu", 8.679, 5.349, 8.553], ["Cu", -2.153, 7.882, 8.553], ["Cu", -1.892, 10.415, 8.553], ["Cu", 3.771, 0.789, 8.553], ["Cu", 4.033, 3.322, 8.553], ["Cu", 4.294, 5.855, 8.553], ["Cu", 4.555, 8.388, 8.553], ["Cu", 4.817, 10.922, 8.553], ["Cu", 10.48, 1.296, 8.553], ["Cu", -0.352, 3.829, 8.553], ["Cu", -0.091, 6.362, 8.553], ["Cu", 0.17, 8.895, 8.553], ["Cu", 0.432, 11.428, 8.553], ["Cu", 6.095, 1.803, 8.553], ["Cu", 6.356, 4.336, 8.553], ["Cu", 6.617, 6.869, 8.553], ["Cu", 6.879, 9.402, 8.553], ["Cu", -3.954, 11.935, 8.553], ["Cu", 1.709, 2.309, 8.553], ["Cu", 1.971, 4.842, 8.553], ["Cu", 2.232, 7.375, 8.553], ["Cu", 2.493, 9.908, 8.553], ["Cu", 8.157, 0.283, 8.553], ["Cu", 8.418, 2.816, 8.553], ["Cu", 8.076, 6.686, 6.5], ["Cu", -2.757, 9.219, 6.5], ["Cu", -2.495, 11.752, 6.5], ["Cu", 3.168, 2.127, 6.5], ["Cu", 3.429, 4.66, 6.5], ["Cu", 3.69, 7.193, 6.5], ["Cu", 3.952, 9.726, 6.5], ["Cu", 9.615, 0.1, 6.5], ["Cu", 9.876, 2.633, 6.5], ["Cu", -0.956, 5.166, 6.5], ["Cu", -0.695, 7.699, 6.5], ["Cu", -0.433, 10.232, 6.5], ["Cu", 5.23, 0.607, 6.5], ["Cu", 5.491, 3.14, 6.5], ["Cu", 5.752, 5.673, 6.5], ["Cu", 6.014, 8.206, 6.5], ["Cu", 6.275, 10.739, 6.5], ["Cu", 0.845, 1.113, 6.5], ["Cu", 1.106, 3.646, 6.5], ["Cu", 1.367, 6.179, 6.5], ["Cu", 1.629, 8.712, 6.5], ["Cu", 1.89, 11.246, 6.5], ["Cu", 7.553, 1.62, 6.5], ["Cu", 7.814, 4.153, 6.5], ["Si", 0.841, 6.497, 23.719], ["Si", 6.315, 0.417, 23.719], ["Si", 6.388, 6.497, 23.719], ["Si", 0.768, 0.417, 23.719], ["Si", -1.902, 8.631, 23.719], ["Si", 3.572, 2.552, 23.719], ["Si", 3.645, 8.631, 23.719], ["Si", 9.119, 2.552, 23.719], ["Pd", 1.77, 4.163, 23.719], ["Pd", 1.843, 10.243, 23.719], ["Pd", 7.317, 4.163, 23.719], ["Pd", -3.704, 10.243, 23.719], ["Pd", -0.996, 4.886, 23.719], ["Pd", -0.923, 10.965, 23.719], ["Pd", 4.551, 4.886, 23.719], ["Pd", 4.623, 10.965, 23.719], ["Si", 8.327, 5.589, 25.463], ["Si", -2.694, 11.668, 25.463], ["Si", 2.78, 5.589, 25.463], ["Si", 2.853, 11.668, 25.463], ["Si", -0.024, 3.454, 25.463], ["Si", 0.049, 9.534, 25.463], ["Si", 5.523, 3.454, 25.463], ["Si", 5.595, 9.534, 25.463], ["Pd", 7.398, 7.922, 25.463], ["Pd", 1.778, 1.843, 25.463], ["Pd", 1.851, 7.922, 25.463], ["Pd", 7.325, 1.843, 25.463], ["Pd", -0.93, 7.2, 25.463], ["Pd", 4.544, 1.12, 25.463], ["Pd", 4.617, 7.2, 25.463], ["Pd", 10.091, 1.12, 25.463], ["Si", 0.841, 6.497, 27.207], ["Si", 6.315, 0.417, 27.207], ["Si", 6.388, 6.497, 27.207], ["Si", 0.768, 0.417, 27.207], ["Si", -1.902, 8.631, 27.207], ["Si", 3.572, 2.552, 27.207], ["Si", 3.645, 8.631, 27.207], ["Si", 9.119, 2.552, 27.207], ["Pd", 1.77, 4.163, 27.207], ["Pd", 1.843, 10.243, 27.207], ["Pd", 7.317, 4.163, 27.207], ["Pd", -3.704, 10.243, 27.207], ["Pd", -0.996, 4.886, 27.207], ["Pd", -0.923, 10.965, 27.207], ["Pd", 4.551, 4.886, 27.207], ["Pd", 4.623, 10.965, 27.207], ["Cu", 10.42, 1.297, 14.894], ["Cu", -0.306, 3.787, 14.758], ["Cu", -0.156, 6.409, 14.699], ["Cu", 0.124, 8.966, 14.873], ["Cu", 0.464, 11.427, 14.676], ["Cu", 6.119, 1.894, 14.783], ["Cu", 6.252, 4.443, 14.656], ["Cu", 6.628, 6.945, 14.557], ["Cu", 6.879, 9.382, 14.567], ["Cu", -3.894, 11.92, 14.699], ["Cu", 1.707, 2.233, 14.974], ["Cu", 1.98, 5.001, 14.691], ["Cu", 2.188, 7.508, 14.891], ["Cu", 2.607, 9.956, 14.597], ["Cu", 8.135, 0.29, 14.859], ["Cu", 8.384, 2.866, 14.654], ["Cu", 8.614, 5.371, 14.759], ["Cu", -2.159, 7.873, 14.633], ["Cu", -1.935, 10.393, 14.664], ["Cu", 3.85, 0.823, 14.898], ["Cu", 3.974, 3.405, 14.689], ["Cu", 4.282, 6.008, 14.658], ["Cu", 4.582, 8.438, 14.624], ["Cu", 4.912, 10.939, 14.516], ["Cu", 9.887, 2.664, 12.679], ["Cu", -0.963, 5.178, 12.703], ["Cu", -0.672, 7.746, 12.65], ["Cu", -0.423, 10.266, 12.66], ["Cu", 5.23, 0.653, 12.688], ["Cu", 5.474, 3.17, 12.665], ["Cu", 5.723, 5.722, 12.581], ["Cu", 5.999, 8.245, 12.564], ["Cu", -4.768, 10.787, 12.57], ["Cu", 0.83, 1.157, 12.743], ["Cu", 1.129, 3.663, 12.74], ["Cu", 1.362, 6.244, 12.663], ["Cu", 1.606, 8.764, 12.693], ["Cu", 1.902, 11.297, 12.632], ["Cu", 7.545, 1.651, 12.67], ["Cu", 7.783, 4.192, 12.651], ["Cu", 8.098, 6.699, 12.611], ["Cu", -2.737, 9.242, 12.582], ["Cu", -2.46, 11.797, 12.682], ["Cu", 3.151, 2.139, 12.73], ["Cu", 3.423, 4.715, 12.652], ["Cu", 3.644, 7.258, 12.634], ["Cu", 3.971, 9.775, 12.549], ["Cu", 9.59, 0.173, 12.681], ["Cu", 9.278, 4.011, 10.617], ["Cu", -1.532, 6.531, 10.601], ["Cu", -1.273, 9.075, 10.588], ["Cu", -1.027, 11.614, 10.608], ["Cu", 4.617, 1.975, 10.621], ["Cu", 4.882, 4.499, 10.586], ["Cu", 5.135, 7.048, 10.571], ["Cu", 5.427, 9.595, 10.554], ["Cu", 5.669, 12.142, 10.609], ["Cu", 0.253, 2.492, 10.634], ["Cu", 0.513, 5.009, 10.632], ["Cu", 0.779, 7.556, 10.605], ["Cu", 1.034, 10.092, 10.599], ["Cu", 6.686, 0.471, 10.605], ["Cu", 6.945, 2.99, 10.602], ["Cu", 7.216, 5.522, 10.585], ["Cu", 7.487, 8.054, 10.572], ["Cu", -3.335, 10.607, 10.573], ["Cu", 2.301, 0.972, 10.637], ["Cu", 2.564, 3.489, 10.629], ["Cu", 2.826, 6.028, 10.597], ["Cu", 3.076, 8.572, 10.585], ["Cu", 3.353, 11.128, 10.578], ["Cu", 9.012, 1.489, 10.608], ["Si", 0.98, 6.398, 16.713], ["Si", 6.289, 0.485, 16.691], ["Si", 6.359, 6.294, 16.695], ["Si", 0.679, 0.519, 16.734], ["Si", -1.907, 8.8, 16.71], ["Si", 3.498, 2.411, 16.734], ["Si", 3.53, 8.689, 16.676], ["Si", 9.355, 2.593, 16.722], ["Pd", 1.745, 4.069, 17.024], ["Pd", 1.73, 10.309, 16.945], ["Pd", 7.389, 4.045, 16.931], ["Pd", -3.771, 10.36, 16.923], ["Pd", -0.955, 4.941, 16.952], ["Pd", -0.979, 11.07, 16.952], ["Pd", 4.503, 4.746, 16.925], ["Pd", 4.518, 11.006, 16.958], ["Si", 8.336, 5.631, 18.435], ["Si", -2.687, 11.702, 18.548], ["Si", 2.813, 5.61, 18.478], ["Si", 2.834, 11.692, 18.533], ["Si", -0.027, 3.423, 18.546], ["Si", 0.026, 9.523, 18.48], ["Si", 5.581, 3.41, 18.512], ["Si", 5.59, 9.499, 18.426], ["Pd", 7.42, 7.909, 18.42], ["Pd", 1.795, 1.793, 18.588], ["Pd", 1.875, 7.909, 18.472], ["Pd", 7.37, 1.789, 18.55], ["Pd", -0.907, 7.266, 18.479], ["Pd", 4.579, 1.162, 18.563], ["Pd", 4.652, 7.208, 18.426], ["Pd", 10.109, 1.14, 18.568], ["Si", 0.841, 6.522, 20.223], ["Si", 6.332, 0.399, 20.266], ["Si", 6.402, 6.527, 20.195], ["Si", 0.771, 0.38, 20.279], ["Si", -1.911, 8.616, 20.223], ["Si", 3.592, 2.58, 20.269], ["Si", 3.662, 8.604, 20.203], ["Si", 9.122, 2.575, 20.268], ["Pd", 1.774, 4.186, 20.249], ["Pd", 1.837, 10.219, 20.245], ["Pd", 7.322, 4.186, 20.226], ["Pd", -3.715, 10.218, 20.241], ["Pd", -1.001, 4.91, 20.242], ["Pd", -0.928, 10.956, 20.259], ["Pd", 4.565, 4.902, 20.226], ["Pd", 4.615, 10.934, 20.231], ["Si", 8.326, 5.595, 21.972], ["Si", -2.694, 11.658, 21.974], ["Si", 2.791, 5.593, 21.973], ["Si", 2.857, 11.654, 21.97], ["Si", -0.018, 3.467, 21.97], ["Si", 0.053, 9.526, 21.98], ["Si", 5.536, 3.469, 21.967], ["Si", 5.595, 9.527, 21.972], ["Pd", 7.405, 7.916, 21.982], ["Pd", 1.786, 1.841, 21.994], ["Pd", 1.863, 7.915, 21.99], ["Pd", 7.336, 1.843, 21.997], ["Pd", -0.922, 7.206, 21.984], ["Pd", 4.554, 1.126, 22.0], ["Pd", 4.63, 7.205, 21.979], ["Pd", 10.099, 1.12, 21.993]]}, "run_times": ["r²SCAN relaxation of a bulk crystal, in our DFT code (1 atoms): 5 s on 8 vCPUs (AMD EPYC).", "r²SCAN relaxation of a bulk crystal, in our DFT code (8 atoms): 64 s on 16 vCPUs (Intel Xeon).", "r²SCAN relaxation of the bulk crystals on their common plane lattice, in our DFT code (1 atoms): 172 s on 16 vCPUs (Intel Xeon).", "search for the stack's forms with the learned potentials PET-MAD-XS and PET-MAD, 2 runs (232 atoms): 1,065 to 1,280 s each on 16 vCPUs (AMD EPYC, Intel Xeon).", "r²SCAN relaxation of the stack, in our DFT code, 6 runs (231 to 234 atoms): 30 to 94 s each on one H100.", "r²SCAN single point of a strained bulk crystal, in our DFT code, 2 runs (1 to 8 atoms): 141 to 182 s each on 16 vCPUs (Intel Xeon).", "r²SCAN single point, in our DFT code, 4 runs (112 to 234 atoms): 41 to 142 s each on one H100.", "r²SCAN relaxation of one of the parted halves, in our DFT code, 2 runs (112 to 120 atoms): 12 to 16 s each on one H100.", "PBEsol relaxation of a bulk crystal, in our DFT code (1 atoms): 5 s on 8 vCPUs (AMD EPYC).", "PBEsol relaxation of a bulk crystal, in our DFT code (8 atoms): 160 s on 16 vCPUs (Intel Xeon).", "PBEsol single point, in our DFT code, 3 runs (112 to 232 atoms): 25 to 61 s each on one H100.", "RPBE relaxation of a bulk crystal, in our DFT code (1 atoms): 5 s on 8 vCPUs (AMD EPYC).", "RPBE relaxation of a bulk crystal, in our DFT code (8 atoms): 156 s on 16 vCPUs (Intel Xeon).", "RPBE single point, in our DFT code, 3 runs (112 to 232 atoms): 28 to 65 s each on one H100.", "r²SCAN transmission in our DFT code, 2 runs (448 to 450 atoms): 258 to 269 s each on one H100.", "PBEsol transmission in our DFT code (448 atoms): 213 s on one H100.", "LAK transmission in our DFT code (448 atoms): 642 s on one H100."]}